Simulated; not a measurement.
{"formula": "Zr4CoZn", "space_group": "P4/mcc", "property": "plasma frequency and Fermi velocity", "method": {"name": "r²SCAN", "program": "The DFT code and BoltzTraP2 26.3.1", "known_error": "In our tests on 28 metals, its plasma frequencies missed the measured ones by 13% in the median and were mostly too high, most of all in the magnets Fe and FeSn, at 1.7 and 2.6 times the measured."}, "notes": ["BoltzTraP2 interpolated the bands from 576 irreducible k-points. The sums over the Fermi surface are at 300 K, without spin–orbit coupling. The plasma frequency is Drude's, unscreened. All electrons are taken to have one mean free path λ, which isn't calculated. Correlations that make electrons heavier are left out.", "These are the figures of the magnetic order that is given, and can change much with that order.", "The remaining notes are on the crystal's structure and ground state.", "r²SCAN puts the magnetic metals Cr, Fe and Co too low in energy beside many of their compounds, so one that has been made can seem unstable, most of all where that element is among its competing phases."], "caution": "The crystal's structure or ground state is in some doubt; see the notes after the results.", "structure": {"cell": {"a": 6.576, "c": 5.346}, "sites": [["Zr", "8m", 0.1498, 0.3248, 0], ["Co", "2a", 0, 0, 0.25], ["Zn", "2c", 0.5, 0.5, 0.25]], "relaxed_in": "r²SCAN", "starting_structure": "a calculated one from the Alexandria database"}, "values": {"plasma_frequency_eV": 2.73, "rms_fermi_velocity_1e5_m_per_s": 2.05, "resistivity_times_mean_free_path_1e-16_ohm_m2": 14.9, "lowest_plasma_frequency_eV": 2.61, "highest_plasma_frequency_eV": 2.95, "resistivity_times_mean_free_path_along_best_axis_1e-16_ohm_m2": 12.4, "resistivity_times_mean_free_path_along_worst_axis_1e-16_ohm_m2": 16.5, "spin_polarisation_of_current_percent": 0}, "ground_state": {"method": "r²SCAN", "program": "dft", "energy_above_hull_meV_per_atom": 46, "magnetic_order": "ferromagnetic", "kind_of_order_is_decided_in_this_method": false}, "notes_on_the_results": {"notes": ["The plasma frequency is 2.61 eV in the ab plane and 2.95 along c, with a root mean square of 2.73.", "The resistivity times λ is 16.5 × 10⁻¹⁶ Ω m² in the ab plane and 12.4 along c, with a harmonic mean of 14.9.", "The mean plasma frequency is 1.93 eV for the majority spin and 1.93 eV for the minority spin, which add in squares. In these sums the two spins have 0.62 and 0.68 states per eV and atom, with root-mean-square velocities of 2.10 and 2.01 × 10⁵ m/s. With one relaxation time, the current's spin polarisation is 0%.", "The remaining notes are on the crystal's structure and ground state.", "The magnetic order is undecided, since the lowest states are too close to rank with confidence. DFT often gives a metal weak moments that the real one lacks, so this one's may not be real."]}, "run_times": {"this_property": ["r²SCAN single point with band energies, 7 runs (12 atoms, 384 k-points, spin-polarised): from 20 s (bands at 42 k-points) to 56 s (bands at 320 k-points) on 16 vCPUs (AMD EPYC), summing to 4.6 min.", "BoltzTraP2, band interpolation and Boltzmann transport, 4 runs (12 atoms): from 5 s (22 bands, 42 irreducible k-points) to 7 s (23 bands, 576 irreducible k-points) on 4 vCPUs (AMD EPYC), summing to 22 s.", "Together these used 75 vCPU-minutes."]}}